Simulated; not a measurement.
{"formula": "GaSe", "space_group": "R3m", "property": "quasiparticle band gap", "method": {"name": "G₀W₀ from r²SCAN, without phonons or spin–orbit coupling, but for the values that name the coupling", "program": "dft", "known_error": "In our tests on 44 semiconductors without heavy atoms, none an oxide, G₀W₀ from r²SCAN missed the measured band gap by 0.15 eV on average, and was more often too wide."}, "notes": ["For the gap with spin–orbit coupling, each band edge is moved as the coupling moves it in r²SCAN.", "The DFT code gives the quasiparticle levels, and our own scripts extrapolate them in plane waves and k-points and interpolate them onto a denser mesh of k-points.", "Coordinates of k are in the reciprocal axes of the conventional cell."], "structure": {"cell": {"a": 3.755, "c": 24.095}, "sites": [["Ga", "3a", 0, 0, 0], ["Ga", "3a", 0, 0, 0.1009], ["Se", "3a", 0, 0, 0.2853], ["Se", "3a", 0, 0, 0.4823]], "relaxed_in": "r²SCAN+rVV10", "starting_structure": "a calculated one from the Materials Project"}, "values": {"band_gap_eV": 2.21, "gap_type": "direct", "valence_top_at": "zone-boundary point k = (0, 0, 1.5)", "conduction_bottom_at": "zone-boundary point k = (0, 0, 1.5)", "least_direct_gap_eV": 2.21, "numerical_error_eV": 0.1, "quasiparticle_weight_at_valence_top": 0.78, "quasiparticle_weight_at_conduction_bottom": 0.8, "gap_between_the_same_states_in_r²SCAN_eV": 1.46, "gap_between_the_same_states_with_bare_exchange_eV": 6.9, "band_gap_with_spin_orbit_eV": 2.19, "least_direct_gap_with_spin_orbit_eV": 2.19}, "measured": ["Measured: band gap 2.1 eV (Photoluminescence).", "Measured: band gap 2.0 eV.", "Measured: band gap 2.01 eV (295 K, photoluminescence peak)."], "ground_state": {"method": "r²SCAN+rVV10", "program": "dft", "energy_above_hull_meV_per_atom": 0, "band_gap_eV": 1.43, "magnetic_order": "none"}, "notes_on_the_results": {"notes": ["G₀W₀ starts from r²SCAN without rVV10, whose gap on this structure is 1.46 eV.", "On 196 k-points, with the screening and the empty bands cut off at 100 eV, G₀W₀'s gap is an unconverged 2.22 eV. Extrapolating the mesh, from 100 and 196 points, changes that by 0.00 eV. Extrapolating the basis, by runs with harder PAW files and cutoffs of up to 400 eV on a coarser mesh, and by a remainder that is fitted to higher cutoffs in small cells, changes it by 0.00 eV. The numerical error is about ±0.10 eV, mostly from carrying the basis's effect from the coarser mesh to the edge states."]}, "run_times": {"this_property": ["G₀W₀@r²SCAN quasiparticle energies with their ground state, 5 runs (4 atoms): from 5 s (4 k-points, 252 bands, 100 eV screening cutoff) to 6.9 min (4 k-points, 1,819 bands, 400 eV screening cutoff) on 4 vCPUs (Intel Xeon), summing to 16 min.", "G₀W₀@r²SCAN quasiparticle energies with their ground state (4 atoms, 196 k-points, 252 bands, 100 eV screening cutoff): 5.8 min on 16 vCPUs (AMD EPYC).", "r²SCAN+rVV10 single point with band energies, 2 runs (4 atoms, 100 k-points): 6 s (bands at 1 k-point) and 15 s (bands at 38 k-points) on 4 vCPUs (Intel Xeon).", "r²SCAN single point, 2 runs (4 atoms): 2 s (100 k-points) and 12 s (400 k-points) on 4 vCPUs.", "r²SCAN single point with band energies, 4 runs (4 atoms, 100 k-points): from 3 s (bands at 12 k-points) to 10 s (bands at 25 k-points) on 4 vCPUs, summing to 22 s.", "r²SCAN+SOC single point with band energies (4 atoms, 100 k-points, with a search for the band edges): 16 s on 16 vCPUs (AMD EPYC).", "Together these used 2.8 vCPU-hours."]}}